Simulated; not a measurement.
{"formula": "Li2PaPuCl8", "space_group": "P-1", "property": "band gap", "method": {"name": "HSE06, without phonons or spin–orbit coupling", "program": "dft", "known_error": "We have no test on such magnets, and in our tests on four magnetic dioxides of actinides HSE06 missed the measured gap by 0.3 eV on average."}, "notes": ["The least direct gap is taken within one spin.", "HSE06 with spin–orbit coupling isn't set up here for magnets.", "Spin–orbit coupling, which is left out, splits a partly filled f shell, and may change this gap markedly.", "Coordinates of k are in the reciprocal axes of the conventional cell.", "The remaining notes are on the crystal's structure and ground state.", "Few compounds of Pa have been made, so a missing competing phase is likelier than usual.", "A partly filled 5f shell has several states in r²SCAN, and a calculation can end in one that is up to 0.1 eV per atom above the lowest, with another gap and another ranking of the magnetic orders.", "The ground state's moments on protactinium and plutonium are the spins alone, without the orbital moments that spin–orbit coupling brings. The real moments on protactinium and plutonium, and their order, may be quite different, or they may vanish.", "r²SCAN+rVV10 can give a metal moments that are too large, or that the real one lacks, and can choose the wrong order."], "caution": "The crystal's structure or ground state is in some doubt; see the notes after the results.", "values": {"band_gap_eV": 0.37, "gap_type": "indirect", "valence_top_at": "zone-boundary point k = (0, 0, 0.5)", "conduction_bottom_at": "zone-boundary point k = (0.5, −0.5, 0.5)", "least_direct_gap_eV": 0.41, "least_direct_gap_at": "zone-boundary point k = (0.5, −0.5, 0.5)", "band_gap_with_spin_orbit_eV": null}, "structure": {"cell": {"a": 6.37, "b": 6.536, "c": 8.389, "alpha": 107.14, "beta": 90.12, "gamma": 100.62}, "sites": [["Li", "2i", 0.4547, 0.6366, 0.6791], ["Pa", "1a", 0, 0, 0], ["Pu", "1b", 0, 0, 0.5], ["Cl", "2i", 0.1124, 0.7597, 0.1872], ["Cl", "2i", 0.1069, 0.7411, 0.6971], ["Cl", "2i", 0.3873, 0.2506, 0.0521], ["Cl", "2i", 0.4046, 0.2589, 0.5512]], "relaxed_in": "r²SCAN+rVV10", "starting_structure": "a calculated one from the Alexandria database"}, "ground_state": {"method": "r²SCAN+rVV10", "program": "dft", "energy_above_hull_meV_per_atom": 78, "band_gap_eV": 0.0, "band_gap_with_spin_orbit_eV": 0.0, "magnetic_order": "ferromagnetic", "kind_of_order_is_decided_in_this_method": false}, "notes_on_the_results": {"notes": ["Both edges belong to the majority spin.", "The remaining notes are on the crystal's structure and ground state.", "The magnetic order is undecided, since the lowest states are too close to rank with confidence.", "r²SCAN puts the filled 5f levels of protactinium and plutonium too high and the empty ones too low, which can close a gap, and then makes its magnetic order unreliable. Such salts are usually insulators, so the real crystal may well have a gap.", "Spin–orbit coupling takes the ground state's density of states at the Fermi level from 0.29 to 0.40 per eV per atom."]}, "run_times": {"this_property": ["HSE06 single point with band energies, 3 runs (12 atoms, 48 k-points, bands at 7 k-points, spin-polarised): 9.1 to 26 min each on 32 vCPUs (Intel Xeon), summing to 49 min.", "PBEsol+U single point, 2 runs (12 atoms, 12 k-points, spin-polarised): 20 s to 2.8 min each on 4 vCPUs (Intel Xeon).", "PBEsol+U search for the lowest filling of the orbitals (12 atoms, 12 k-points, spin-polarised, light settings): 98 s on 4 vCPUs (Intel Xeon).", "Together these used 26 vCPU-hours."]}}